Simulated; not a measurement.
{"formula": "Ba4Zr3O10", "space_group": "I4/mmm", "property": "electric field gradients and quadrupole couplings", "method": {"name": "r²SCAN", "program": "dft", "known_error": "In our tests on 74 crystals, 83 quadrupole couplings of various elements lay typically 10% from the measured ones, and within 25% four times in five, though small ones can be far off."}, "notes": ["The gradients are for atoms at rest. Vzz is the tensor's principal value of largest size. A coupling is the size of eQVzz/h, for the isotope's tabulated quadrupole moment Q (Stone, IAEA, INDC(NDS)-0833, 2021). A site's number counts its element's sites in the structure's order.", "The remaining notes are on the crystal's structure and ground state.", "The gap in r²SCAN is typically 20 to 30% too narrow, by our tests."], "values": {"sites": {"Ba1": {"Vzz_1e21_V_per_m2": -8.16, "asymmetry": 0.0, "isotope": "137Ba", "quadrupole_coupling_size_MHz": 46.5, "highest_NQR_line_MHz": 23.3}, "Ba2": {"Vzz_1e21_V_per_m2": 1.04, "asymmetry": 0.0, "isotope": "137Ba", "quadrupole_coupling_size_MHz": 5.92, "highest_NQR_line_MHz": 2.96}, "Zr1": {"Vzz_1e21_V_per_m2": -0.42, "asymmetry": 0.0, "isotope": "91Zr", "quadrupole_coupling_size_MHz": 1.78, "highest_NQR_line_MHz": 0.534}, "Zr2": {"Vzz_1e21_V_per_m2": -1.11, "asymmetry": 0.0, "isotope": "91Zr", "quadrupole_coupling_size_MHz": 4.72, "highest_NQR_line_MHz": 1.42}, "O1": {"Vzz_1e21_V_per_m2": -1.08, "asymmetry": 0.24, "Vzz_axis": "at right angles to c (towards a neighbouring Zr)", "isotope": "17O", "quadrupole_coupling_size_MHz": 0.67, "highest_NQR_line_MHz": 0.199}, "O2": {"Vzz_1e21_V_per_m2": -1.1, "asymmetry": 0.0, "Vzz_axis": "along c (towards a neighbouring Zr)", "isotope": "17O", "quadrupole_coupling_size_MHz": 0.678, "highest_NQR_line_MHz": 0.204}, "O3": {"Vzz_1e21_V_per_m2": -2.49, "asymmetry": 0.0, "Vzz_axis": "along c (towards a neighbouring Zr)", "isotope": "17O", "quadrupole_coupling_size_MHz": 1.54, "highest_NQR_line_MHz": 0.463}, "O4": {"Vzz_1e21_V_per_m2": -1.05, "asymmetry": 0.53, "Vzz_axis": "at right angles to c (towards a neighbouring Zr)", "isotope": "17O", "quadrupole_coupling_size_MHz": 0.649, "highest_NQR_line_MHz": 0.186}}}, "structure": {"cell": {"a": 4.204, "c": 30.258}, "sites": [["Ba", "4e", 0, 0, 0.2963], ["Ba", "4e", 0, 0, 0.4311], ["Zr", "2a", 0, 0, 0], ["Zr", "4e", 0, 0, 0.1399], ["O", "4c", 0, 0.5, 0], ["O", "4e", 0, 0, 0.0695], ["O", "4e", 0, 0, 0.2089], ["O", "8g", 0, 0.5, 0.139]], "relaxed_in": "r²SCAN", "starting_structure": "a calculated one from the Alexandria database"}, "ground_state": {"method": "r²SCAN", "program": "dft", "energy_above_hull_meV_per_atom": 0, "magnetic_order": "none"}, "notes_on_the_results": {"notes": ["By Löwdin's projections, O1's p orbital along the axis of Vzz holds 1.66 electrons, and the two across it 1.67 each on average; O2's p orbital along the axis of Vzz holds 1.66 electrons, and the two across it 1.67 each on average; O3's p orbital along the axis of Vzz holds 1.68 electrons, and the two across it 1.66 each on average. These counts move charge from anions to cations, so they compare only between sites with like neighbours, and to about 0.03 electron. So small an imbalance says little about the gradient."]}, "run_times": {"this_property": ["r²SCAN single point with electric field gradients (17 atoms, 243 k-points): 29 s on 4 vCPUs (Intel Xeon).", "r²SCAN single point (17 atoms, 243 k-points): 35 s on 4 vCPUs (Intel Xeon).", "Together these used 4.3 vCPU-minutes."]}}